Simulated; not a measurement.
{"series": "On SnF₄(001), HL hands one L to one Sn atom, and leaves with one of the surface's halogen atoms", "what_changes": "the ligand L", "about": "These values are gathered from the members' own records, and the series may have further members that aren't given here. A pair of members is compared in the methods that have both. The methods disagree on it if two put it in opposite orders, each by more than any stated margin, and it's otherwise too close to tell if one is within that margin. Signs are counted likewise. A percentage is null where the mean size is within the margin. Agreement between methods doesn't show that they're right.", "quantities": [{"quantity": "the adsorption energy, in eV", "methods_and_checks": ["A model of a step in thermal atomic layer etching. Materials and reagents are varied systematically, so this pair needn't be a known or workable etch. A star marks what is bound to the surface. Each gas is the one written molecule, though some would condense or form dimers, as those of Al and Ga do strongly. Plane-wave PAW DFT on slabs in the DFT code, with no zero-point terms. A learned potential proposed the structures, r²SCAN+rVV10 converged them, and any other method is a single point on those. This sort missed our check against the temperatures at which chlorosilanes begin to exchange Cl for F on fluoride powders, which tests only an order. Over 14 cases, the path's highest point over the free reagent in r²SCAN+rVV10 put 16 of 22 like pairs (73%) in the measured order, where the mark was 75% and chance gives 50%. No other reagent or sort of surface was tested. Si(CH₃)₄, which doesn't react, lay above SiCl₄ on 5 of the 5 fluorides that have both values, where the mark was 5 of 6. No single step's measured barrier was found. RPBE has no dispersion term, so can put a state that dispersion binds, as it does a large adsorbed molecule, far too high. The methods' agreement is therefore also counted without it. A search with twice the effort and another seed led DFT to a highest saddle or a product over 0.1 eV lower in 8 of 28 repeated cases (by up to 1.19 eV), and to another sort of outcome in 3. On bare oxides alone, it found a lower one in 4 of 7. "], "members": [{"member": "Cl", "note": "F* + HCl → Cl* + HF.", "r²SCAN+rVV10": -0.28, "HSE06-D3(BJ)": -0.21, "rev-vdW-DF2": -0.18, "RPBE": 0.18, "ωB97M-V": -0.25}, {"member": "acac", "note": "F* + Hacac → acac* + HF. acac is acetylacetonate.", "r²SCAN+rVV10": -1.55, "HSE06-D3(BJ)": -1.26, "rev-vdW-DF2": -1.53, "RPBE": -0.72, "ωB97M-V": -1.53}, {"member": "hfac", "note": "No reliable value was found."}], "agreement": {"margin": 0.03, "all methods but RPBE": {"on_each_member's_sign": {"agree": 2, "disagree": 0}, "on_each_pair's_order": {"agree": 1, "disagree": 0}}, "all methods": {"on_each_member's_sign": {"agree": 1, "disagree": 1}, "on_each_pair's_order": {"agree": 1, "disagree": 0}}, "HSE06-D3(BJ) against r²SCAN+rVV10": {"on_each_member's_sign": {"agree": 2, "disagree": 0}, "on_each_pair's_order": {"agree": 1, "disagree": 0}, "mean_difference": 0.18, "mean_absolute_difference_as_percent_of_the_mean_size": 19.7, "mean_absolute_difference_in_changes_between_members_as_percent_of_their_mean_size": 17.3}, "rev-vdW-DF2 against r²SCAN+rVV10": {"on_each_member's_sign": {"agree": 2, "disagree": 0}, "on_each_pair's_order": {"agree": 1, "disagree": 0}, "mean_difference": 0.06, "mean_absolute_difference_as_percent_of_the_mean_size": 6.6, "mean_absolute_difference_in_changes_between_members_as_percent_of_their_mean_size": 6.3}, "ωB97M-V against r²SCAN+rVV10": {"on_each_member's_sign": {"agree": 2, "disagree": 0}, "on_each_pair's_order": {"agree": 1, "disagree": 0}, "mean_difference": 0.025, "mean_absolute_difference_as_percent_of_the_mean_size": 2.7, "mean_absolute_difference_in_changes_between_members_as_percent_of_their_mean_size": 0.8}, "RPBE against r²SCAN+rVV10": {"on_each_member's_sign": {"agree": 1, "disagree": 1}, "on_each_pair's_order": {"agree": 1, "disagree": 0}, "mean_difference": 0.645, "mean_absolute_difference_as_percent_of_the_mean_size": 70.5, "mean_absolute_difference_in_changes_between_members_as_percent_of_their_mean_size": 29.1}}}, {"quantity": "the reaction energy, in eV", "methods_and_checks": ["A model of a step in thermal atomic layer etching. Materials and reagents are varied systematically, so this pair needn't be a known or workable etch. A star marks what is bound to the surface. Each gas is the one written molecule, though some would condense or form dimers, as those of Al and Ga do strongly. Plane-wave PAW DFT on slabs in the DFT code, with no zero-point terms. A learned potential proposed the structures, r²SCAN+rVV10 converged them, and any other method is a single point on those. This sort missed our check against the temperatures at which chlorosilanes begin to exchange Cl for F on fluoride powders, which tests only an order. Over 14 cases, the path's highest point over the free reagent in r²SCAN+rVV10 put 16 of 22 like pairs (73%) in the measured order, where the mark was 75% and chance gives 50%. No other reagent or sort of surface was tested. Si(CH₃)₄, which doesn't react, lay above SiCl₄ on 5 of the 5 fluorides that have both values, where the mark was 5 of 6. No single step's measured barrier was found. RPBE has no dispersion term, so can put a state that dispersion binds, as it does a large adsorbed molecule, far too high. The methods' agreement is therefore also counted without it. A search with twice the effort and another seed led DFT to a highest saddle or a product over 0.1 eV lower in 8 of 28 repeated cases (by up to 1.19 eV), and to another sort of outcome in 3. On bare oxides alone, it found a lower one in 4 of 7. "], "members": [{"member": "Cl", "note": "F* + HCl → Cl* + HF.", "r²SCAN+rVV10": -0.3, "HSE06-D3(BJ)": -0.43, "rev-vdW-DF2": -0.33, "RPBE": -0.2, "ωB97M-V": -0.36}, {"member": "acac", "note": "F* + Hacac → acac* + HF. acac is acetylacetonate.", "r²SCAN+rVV10": -0.6, "HSE06-D3(BJ)": -0.53, "rev-vdW-DF2": -0.54, "RPBE": 0.18, "ωB97M-V": -0.68}, {"member": "hfac", "note": "F* + Hhfac → hfac* + HF. hfac is hexafluoroacetylacetonate. Its own record lists a doubt.", "r²SCAN+rVV10": -0.04, "HSE06-D3(BJ)": 0.16, "rev-vdW-DF2": 0.14, "RPBE": 1.02, "ωB97M-V": -0.04}], "agreement": {"margin": 0.03, "all methods but RPBE": {"on_each_member's_sign": {"agree": 2, "disagree": 1}, "on_each_pair's_order": {"agree": 3, "disagree": 0}}, "all methods": {"on_each_member's_sign": {"agree": 1, "disagree": 2}, "on_each_pair's_order": {"agree": 2, "disagree": 1}}, "HSE06-D3(BJ) against r²SCAN+rVV10": {"on_each_member's_sign": {"agree": 2, "disagree": 1}, "on_each_pair's_order": {"agree": 3, "disagree": 0}, "mean_difference": 0.0467, "mean_absolute_difference_as_percent_of_the_mean_size": 42.6, "mean_absolute_difference_in_changes_between_members_as_percent_of_their_mean_size": 58.9}, "rev-vdW-DF2 against r²SCAN+rVV10": {"on_each_member's_sign": {"agree": 2, "disagree": 1}, "on_each_pair's_order": {"agree": 3, "disagree": 0}, "mean_difference": 0.07, "mean_absolute_difference_as_percent_of_the_mean_size": 28.7, "mean_absolute_difference_in_changes_between_members_as_percent_of_their_mean_size": 37.5}, "ωB97M-V against r²SCAN+rVV10": {"on_each_member's_sign": {"agree": 3, "disagree": 0}, "on_each_pair's_order": {"agree": 3, "disagree": 0}, "mean_difference": -0.0467, "mean_absolute_difference_as_percent_of_the_mean_size": 14.9, "mean_absolute_difference_in_changes_between_members_as_percent_of_their_mean_size": 14.3}, "RPBE against r²SCAN+rVV10": {"on_each_member's_sign": {"agree": 1, "disagree": 2}, "on_each_pair's_order": {"agree": 2, "disagree": 1}, "mean_difference": 0.647, "mean_absolute_difference_as_percent_of_the_mean_size": 206.4, "mean_absolute_difference_in_changes_between_members_as_percent_of_their_mean_size": 171.4}}}]}